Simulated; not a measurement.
{"formula": "CsSrGaS3", "space_group": "Cmcm", "property": "effective masses", "method": {"name": "r²SCAN+rVV10 without spin–orbit coupling or phonons, as the bare bands' conductivity masses, averaged over each edge's carriers at 300 K", "program": "The DFT code and BoltzTraP2 26.3.1", "known_error": "In our tests against HSE06 with spin–orbit coupling, r²SCAN's mean masses were 8% off for the electrons of 12 semiconductors and 13% off for the holes of nine, which were mostly too light."}, "notes": ["A carrier's mass is the harmonic mean over directions.", "The distance to the next band is the least at one k-point, among the states within 0.1 eV of the edge.", "The remaining notes are on the crystal's structure and ground state.", "The gap in r²SCAN+rVV10 is typically 20 to 30% too narrow, by our tests."], "structure": {"cell": {"a": 4.076, "b": 15.369, "c": 11.512}, "sites": [["Cs", "4c", 0, 0.2667, 0.25], ["Sr", "4a", 0, 0, 0], ["Ga", "4c", 0, 0.55, 0.25], ["S", "4c", 0, 0.9574, 0.25], ["S", "8f", 0, 0.3765, 0.5838]], "relaxed_in": "r²SCAN+rVV10", "starting_structure": "a calculated one from the Open Quantum Materials Database"}, "values": {"electron_mass_mₑ": 0.43, "electron_masses_by_direction_mₑ": {"along a": 0.22, "along c": 0.61, "along b": 1.3}, "electron_density_of_states_mass_mₑ": 0.52, "effective_density_of_conduction_states_at_300_K_per_cm3": 9.4e+18, "conduction_bottom_at": "Γ", "distance_to_the_next_conduction_band_eV": 0.35, "hole_mass_mₑ": 1.4, "hole_masses_by_direction_mₑ": {"along a": 0.49, "along b": 10, "along c": 14}, "hole_density_of_states_mass_mₑ": 3.1, "effective_density_of_valence_states_at_300_K_per_cm3": 1.4e+20, "valence_top_at": "Γ", "distance_to_the_next_valence_band_eV": 0.0}, "ground_state": {"method": "r²SCAN+rVV10", "program": "dft", "energy_above_hull_meV_per_atom": 82, "magnetic_order": "none"}, "run_times": {"this_property": ["r²SCAN+rVV10 single point with band energies, 5 runs (12 atoms, 24 k-points): from 6 s (bands at 40 k-points) to 13 s (bands at 320 k-points) on 16 vCPUs (Intel Xeon), summing to 51 s.", "BoltzTraP2, band interpolation and Boltzmann transport (12 atoms, 6 bands, 299 irreducible k-points): 7 s on 4 vCPUs (Intel Xeon).", "Together these used 14 vCPU-minutes."]}}